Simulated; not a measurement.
{"formula": "Ca2Ru3CuGe4", "space_group": "P-4m2", "property": "relaxed structure and formation energy", "method": {"name": "r²SCAN", "program": "dft", "known_error": "On alloys and other crystals with few anions or none in our tests, it missed measured formation enthalpies by 0.05 eV per atom and volumes by 1.5% on average. Its competing phases and elements may have used any of our builds. Put on one zero, their energies agreed within 0.13 meV per atom in nine of ten, but about one magnetic run in fifty ended in another state."}, "notes": ["A learned potential took the relaxation's first steps, and DFT finished it. No distortion of lower symmetry was looked for, except any that an order of spins or orbitals brings, so the crystal may be unstable against one.", "The hull is built from a list of measured and predicted phases of these elements, in the same method. Most of those were relaxed by a learned potential and then loosely by DFT, which in a few left the potential's cell as it was.", "In our tests the cohesive energies of 22 transition metals missed by 0.4 eV per atom on average, and a compound carries its elements' errors in proportion.", "The states at the Fermi level are averaged over about 0.1 eV.", "A label such as Ru1 counts that element's sites, in the structure's order.", "The formation energy is relative to fcc Ca, hcp Ru, fcc Cu and diamond Ge.", "Our list of phases has no other structure of this formula, so none was compared."], "caution": "Some of these results are doubtful; see the notes after them.", "values": {"formation_energy_eV_per_atom": -0.484, "energy_above_hull_meV_per_atom": 40, "cohesive_energy_eV_per_atom": 4.73, "band_gap_eV": 0.0, "states_at_fermi_level_per_eV_per_atom": 0.56, "unenhanced_sommerfeld_coefficient_mJ_per_K2_per_mol_of_atoms": 1.31, "density_g_per_cm3": 6.85, "volume_Å3_per_atom": 17.89, "magnetic_order": "antiferromagnetic", "kind_of_order_is_decided_in_this_method": false, "net_moment_μB_per_formula_unit": 0.0, "dimensions_of_bonding": 3, "is_polar": false, "nearest_neighbours_Å": {"Ru–Ge": 2.42, "Cu–Ge": 2.44, "Ca–Ge": 3.21}, "neighbours": {"Ca": "8 Ge (4 at 3.21 and 4 at 3.24 Å), 6 Ru (4 at 3.27 and 2 at 3.36 Å) and 2 Cu at 3.36 Å [1 more Ge at 3.76 Å]", "Ru1 and Ru2": "4 Ge at 2.42 Å, 4 Ru at 2.94 Å and 4 Ca at 3.27 Å", "Ru3": "4 Ge at 2.44 Å, 4 Cu at 2.94 Å and 4 Ca at 3.36 Å", "Cu": "4 Ge at 2.44 Å, 4 Ru at 2.94 Å and 4 Ca at 3.36 Å", "Ge1": "2 Ru at 2.44 Å, 2 Cu at 2.44 Å, 1 Ge at 2.65 Å and 4 Ca at 3.24 Å", "Ge2": "4 Ru at 2.42 Å, 1 Ge at 2.65 Å and 4 Ca at 3.21 Å [1 more Ca at 3.76 Å]"}, "lowest_mixture_of_other_formulas": [{"formula": "CaRu2Ge2", "space_group": "I4/mmm", "share_of_atoms": 0.75, "formation_energy_eV_per_atom": -0.56, "structure_is_from": "the Materials Project"}, {"formula": "CaCu2Ge2", "space_group": "I4/mmm", "share_of_atoms": 0.25, "formation_energy_eV_per_atom": -0.414, "structure_is_from": "the Materials Project"}], "energy_above_that_mixture_meV_per_atom": 40}, "structure": {"cell": {"a": 4.159, "c": 10.34}, "sites": [["Ca", "2g", 0, 0.5, 0.2442], ["Ru", "1a", 0, 0, 0], ["Ru", "1b", 0.5, 0.5, 0], ["Ru", "1c", 0.5, 0.5, 0.5], ["Cu", "1d", 0, 0, 0.5], ["Ge", "2g", 0, 0.5, 0.6241], ["Ge", "2g", 0, 0.5, 0.8804]], "relaxed_in": "r²SCAN", "before_relaxation": {"source": "a calculated one, made by putting other elements into a structure from the Materials Project or the Crystallography Open Database and relaxing it with the learned potential PET-OMat", "space_group": "P-4m2", "cell": {"a": 4.219, "c": 10.313}, "sites": [["Ca", "2g", 0, 0.5, 0.2434], ["Ru", "1a", 0, 0, 0], ["Ru", "1b", 0.5, 0.5, 0], ["Ru", "1c", 0.5, 0.5, 0.5], ["Cu", "1d", 0, 0, 0.5], ["Ge", "2g", 0, 0.5, 0.6245], ["Ge", "2g", 0, 0.5, 0.882]]}}, "notes_on_the_results": {"notes": ["The magnetic order is undecided, since the lowest states are too close to rank with confidence. Only some starts reach its moments, and DFT often gives such a metal moments that the real one lacks, so this one's may not be real."]}, "run_times": {"relaxation_and_ground_state": ["r²SCAN single point, 9 runs (10 atoms): from 11 s (64 k-points, spin-polarised) to 27 s (196 k-points, spin-polarised, light settings) on 4 vCPUs (AMD EPYC), summing to 2.5 min.", "r²SCAN single point, 6 runs (20 atoms, spin-polarised): from 15 s (100 k-points, light settings) to 45 s (243 k-points) on 16 vCPUs (AMD EPYC), summing to 2.6 min.", "r²SCAN relaxation (10 atoms, 256 k-points, 6 steps): 12 s on 16 vCPUs (AMD EPYC).", "r²SCAN single point with band energies (20 atoms, 243 k-points, bands at 65 k-points, spin-polarised): 69 s on 16 vCPUs (AMD EPYC).", "Together these used 73 vCPU-minutes."]}}